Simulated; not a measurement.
{"property": "adsorption energy", "adsorbate": "AlCl3", "adsorbate_name": "aluminium trichloride", "adsorbate_formula": "AlCl3", "surface": "bare bixbyite Y₂O₃(111)", "series": ["Adsorption of the methylaluminium chlorides on bare bixbyite Y₂O₃(111), changing the number of Cl", "Adsorption of compounds of Al on bare bixbyite Y₂O₃(111), changing the ligands", "Adsorption of AlCl3 on bare oxides, changing the oxide", "Adsorption of AlCl3 on bixbyite Y₂O₃(111), changing how the surface is ended"], "definition": "The energy of the slab with one adsorbate, less those of the relaxed clean slab and the free adsorbate, so that a negative one means binding. It has no zero-point, thermal or spin–orbit term.", "method": "Plane-wave PAW DFT, with a dipole correction and Gaussian smearing of 0.01 eV, extrapolated to none. r²SCAN+rVV10 relaxed the slabs at a cutoff of 570 eV with the Γ point. rev-vdW-DF2, RPBE-D3, HSE06-D3 and ωB97M-V are self-consistent single points on those structures, at 510 eV (570 for ωB97M-V). D3 is the dftd3 library's, with zero damping for RPBE and Becke–Johnson damping for HSE06. The free adsorbate is in a box, at Γ. The DFT code's cutoffs are the middle of a smooth edge, and its single points have its search for lower electronic states. The slab's runs have no spin, and that with the adsorbate was tested for a magnetic state.", "slab": "The slab was cut from the bulk crystal, with 3 trilayers, of which the lowest is held. Its back is bare and relaxed. Its cell has 72 O and 48 Y, and one adsorbate on one side, which is 0.52 per nm².", "search": "The learned potential PET-MAD with D3 and another learned potential proposed poses from 208 starts and 48 further moves. DFT took a few steps in 10 trials, and went on to relax 4. The search was for the whole molecule, and didn't look for its reactions, whose products may lie much lower. Starts were put in contact, so a barrier may lie between the gas and a structure here.", "known_errors": "Against 25 measured energies of small molecules on bare MgO, TiO₂ and ZnO, r²SCAN+rVV10 passed our check. It missed them by 0.12 eV on average (20% of their mean), always binding too strongly, and changes between like cases by 0.08 eV (23%). The other methods' errors in the energies were 9% in rev-vdW-DF2, 17% in RPBE-D3, 24% in HSE06-D3 and 19% in ωB97M-V. None of those adsorbates had Al or Cl, so this case counts as unchecked. In 76 adsorptions of molecules on silicon and, less often, its oxide and nitride, mostly weak ones, the mean differences from our values corrected to CCSD(T) were 8% (0.05 eV) for r²SCAN+rVV10, 10% for rev-vdW-DF2, 12% for ωB97M-V, 15% for RPBE-D3 and 17% for HSE06-D3. In 70 random cases, two searches that were at least as thorough as this one differed by over 0.05 eV in five (by up to 1.2 eV, or about 50%), and in a sixth only one of them found a minimum with the molecule whole. So a lower structure is missed in a few per cent or more. In 25 cases, 1.3 to 2 times the area moved the energy by 0.02 eV on average (1%), and 0.19 at most. In 27 cases on nine crystalline faces, a slab half as thick again moved it by 0.01 eV on average (1%) and 0.08 at most, but on rutile TiO₂(110) the thickness moved it by up to 0.3 eV (12%).", "notes": ["The energies count from a single molecule, but its vapour can be largely dimers or larger clusters, from which it would bind less strongly."], "adsorption_energy_eV": {"r²SCAN+rVV10": -4.09, "rev-vdW-DF2": -3.7, "RPBE-D3": -3.59, "HSE06-D3": -4.34, "ωB97M-V": -4.16}, "agreement": "The 5 functionals agree on the sign. They span 0.75 eV, or 18% of r²SCAN+rVV10's value.", "the_same_from_half_of_Al2Cl6_eV": {"r²SCAN+rVV10": -3.38, "rev-vdW-DF2": -3.07, "RPBE-D3": -3.02, "HSE06-D3": -3.63, "ωB97M-V": -3.47}, "lower_product_from_another_start": {"about": "So in r²SCAN+rVV10 the whole adsorbate is at best metastable. The barrier to this wasn't calculated and may be high, and other products may lie lower.", "binding": "It is split into AlCl2 (bonded to the surface's O and Y) and Cl (bonded to the surface's Y). Within the adsorbate 1 Al–Cl bond opened.", "energy_from_the_same_zero_eV": {"r²SCAN+rVV10": -4.56, "rev-vdW-DF2": -4.07, "RPBE-D3": -3.87, "HSE06-D3": -4.76, "ωB97M-V": -4.64}}, "log10_of_the_desorption_rate_per_s": {"about": "Only an estimate, which takes the binding energy for the barrier. Its prefactor of 1e16 per second is assumed, and could be off by two or three powers of ten. Each 0.1 eV of error in the energy is about another, and r²SCAN+rVV10 mostly binds too strongly, so the true rate is probably higher, and may lie outside the range. A reaction may come first.", "150 °C": {"r²SCAN+rVV10": -33, "range_over_the_functionals": [-36, -27]}, "300 °C": {"r²SCAN+rVV10": -20, "range_over_the_functionals": [-22, -16]}}, "in_r²SCAN+rVV10": {"geometry": {"about": "A bond here is a distance within 0.4 Å of the sum of two covalent radii, or 0.3 Å with H.", "binding": "Its Al is bonded to 1 O of the surface; 2 of its Cl are each bonded to 1 Y of the surface.", "bonds_to_the_surface": {"adsorbate Al (which had bonds to 3 Cl) to surface O (which had bonds to 3 Y)": {"ang": [1.73], "bond_index_ICOBI": [0.65]}, "adsorbate Cl (which had bonds to 1 Al) to surface Y (which had bonds to 5 O)": {"ang": [2.87, 2.88], "bond_index_ICOBI": [0.29, 0.28]}}, "height_of_its_lowest_Al_over_the_outermost_O_ang": 1.52, "its_most_changed_bonds_free_and_adsorbed_ang": {"Al–Cl": [[2.066, 2.217], [2.066, 2.216], [2.066, 2.089]]}, "angles_free_and_adsorbed_deg": {"at its bonded Al": [[120.0, 120.0, 120.0], [105.6, 112.4, 112.6]]}, "largest_move_in_the_slab_but_for_H_ang": {"O": 0.29}, "shortest_distance_to_its_periodic_images_ang": 11.52}, "parts_of_the_energy_eV": {"straining_the_slab": 0.69, "straining_the_adsorbate": 1.03, "joining_the_two_in_those_shapes": -5.81}, "rVV10's_term_within_the_whole_eV": -0.34, "bader_charges_e": {"net_on_the_adsorbate's_atoms": -0.03, "at_its_closest_bonds_before_and_after": {"adsorbate Al (which had bonds to 3 Cl)": [2.44, 2.5], "surface O (which had bonds to 3 Y)": [-1.46, -1.61], "adsorbate Cl (which had bonds to 1 Al)": [-0.81, -0.85], "surface Y (which had bonds to 5 O)": [2.17, 2.18]}}, "dipole_of_the_free_adsorbate_debye": 0.0, "shift_of_the_vacuum_level_on_adsorption_eV": 0.64, "vibrations": {"about": "Harmonic and unscaled. The slab is fixed but for atoms bonded to the adsorbate (unless 6.5 or more times as heavy as their partner), so some modes are partly the slab's. The zero-point change is with all of it fixed. The adsorbed list has only modes with over 12% of their kinetic energy on the adsorbate, so it may lack the Al–O stretching against the surface, in which mostly the slab's lighter atom moves. Modes against the surface are rough, and those under 100 cm⁻¹ aren't listed.", "free_per_cm": [626, 624, 385, 200, 146, 145], "adsorbed_per_cm": [780, 550, 443, 409, 385, 364, 266, 226, 223, 217, 178, 160, 154, 145, 129], "change_of_zero_point_energy_on_adsorption_eV": 0.04}, "other_relaxed_structures": [{"binding": "Its Al is bonded to 1 O of the surface; 1 of its Cl is bonded to 2 Y of the surface.", "closest_bonds": ["adsorbate Al (which had bonds to 3 Cl) to surface O (which had bonds to 3 Y), 1.74 Å", "adsorbate Cl (which had bonds to 1 Al) to surface Y (which had bonds to 5 O), 2.91 Å"], "energy_from_the_same_zero_eV": -3.93}], "structure": {"about": "In Å, from the slab's nearest atom, with z along the outward normal.", "cell_ang": [[14.966, 0.0, 0.0], [-7.483, 12.961, 0.0], [0.0, 0.0, 29.0]], "adsorbate": ["Al 0.10 0.44 1.67", "Cl -1.38 2.08 1.85", "Cl -0.14 -1.02 3.14", "Cl 2.08 1.42 1.76"], "nearest_atoms_of_the_slab": ["O 0.00 0.00 0.00", "Y 1.80 1.17 -1.08", "Y -1.80 1.26 -0.87", "O 0.08 2.62 -1.27", "O 3.72 2.14 -1.29", "Y 0.42 -2.13 -0.90", "O -3.55 0.02 -0.35", "O -3.36 2.64 -1.49", "O -1.55 -2.83 -0.19", "O 2.33 -0.91 -1.60"]}}, "orbital_levels_from_the_vacuum_eV": {"about": "A thin slab's edges differ from a thick crystal's, and may be those of either face. An empty level within 1.2 eV of the vacuum is left out.", "r²SCAN+rVV10": {"clean_slab_over_the_whole_zone": {"highest_filled": -5.7, "lowest_empty": -2.19}, "free_adsorbate": {"highest_filled": -8.32, "lowest_empty": -1.8}, "with_the_adsorbate_on_the_mesh": {"highest_filled": -6.35, "lowest_empty": -2.78, "shares_of_those_on_the_adsorbate": [0.0, 0.01]}}, "HSE06": {"clean_slab_over_the_whole_zone": {"highest_filled": -6.37, "lowest_empty": -1.99}, "free_adsorbate": {"highest_filled": -9.01, "lowest_empty": -1.85}, "with_the_adsorbate_on_the_mesh": {"highest_filled": -7.03, "lowest_empty": -2.59, "shares_of_those_on_the_adsorbate": [0.0, 0.01]}}}, "runs_below": "They are those on the slab with its adsorbate, and any that ran out of memory. The references' had like inputs, and are left out with their warnings. The first steps were stopped after six on purpose, which the DFT code can call a failure.", "run_times": ["relaxations with a learned potential, and not DFT (124 atoms): 24 s on one shared H100.", "search for poses with the learned potential PET-MAD-S 1.6.0 and D3 (124 atoms): 1,354 s on 16 vCPUs (AMD EPYC).", "r²SCAN+rVV10 first steps from several poses in the DFT code, 3 runs (124 atoms): 282 to 486 s each on 8 vCPUs (AMD EPYC).", "r²SCAN+rVV10 relaxation, 3 runs (124 atoms): 151 to 345 s each on 8 vCPUs (AMD EPYC).", "r²SCAN+rVV10 forces at displaced structures, for vibrations, in the DFT code (124 atoms): 2,717 s on 8 vCPUs (AMD EPYC).", "r²SCAN+rVV10 single point, 3 runs (124 atoms): 143 to 282 s each on 16 vCPUs (AMD EPYC).", "rev-vdW-DF2 and RPBE single points, 2 runs (124 atoms): 70 to 86 s each on 8 vCPUs (AMD EPYC).", "HSE06 single point, 2 runs (124 atoms): 17 to 27 s each on one H200.", "ωB97M-V single point, 2 runs (124 atoms): 32 to 35 s each on one H200."]}